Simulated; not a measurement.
{"formula": "Ba2MgGa2P4", "space_group": "C2/m", "property": "Seebeck coefficient against doping and temperature", "of": {"carriers": "electrons"}, "method": {"name": "Boltzmann equation at a constant relaxation time, on HSE06's bands with spin–orbit coupling, as our own script fitted them to its levels and r²SCAN's", "program": "Our DFT code and BoltzTraP2 26.3.1", "known_error": "In our tests on 16 doped crystals with gaps under 1 eV in r²SCAN, it missed 66 measured coefficients by 20 μV/K in the median, and nine in ten by under 70."}, "notes": ["BoltzTraP2 interpolated the bands from 527 k-points that symmetry leaves distinct, and misses further points near the edges by about 1 meV.", "Each mass is that of one parabolic band with as many electrons and the same conductivity or Seebeck coefficient. Those are of the electrons alone, and count the undoped crystal's own among them.", "While one sign of carrier conducts, the coefficient depends on how the relaxation time changes with energy, and not on its length. The second set of values has scattering in proportion to the density of states, which in doped crystals missed measurements by more, nearly always falling short, and sometimes had the wrong sign.", "The highest power factor is sought among the dopings of 10¹⁷ to 10²¹ per cm³ that give the coefficient the carriers' own sign, and leave the Fermi level within 0.5 eV of the gap.", "Doping only moves the Fermi level in the static crystal's bands, which is crude at 10²¹ per cm³. Phonon drag and polarons are left out, and whether the crystal can be so doped or so heated isn't calculated."], "caution": "Some of these results are doubtful; see the notes after them.", "values": {"net_doping_per_cm3": [1e+18, 1e+19, 1e+20, 1e+21], "seebeck_coefficient_microvolt_per_K": {"300 K": [-525, -332, -162, -22], "600 K": [-619, -422, -229, -45], "900 K": [-365, -452, -262, -69]}, "seebeck_coefficient_with_scattering_by_density_of_states_microvolt_per_K": {"300 K": [-417, -230, -98, -38], "600 K": [-559, -364, -192, -58], "900 K": [-476, -429, -245, -70]}, "seebeck_coefficient_by_axis_microvolt_per_K": {"best conducting": {"300 K": [-549, -354, -177, -23], "600 K": [-636, -438, -242, -46], "900 K": [-611, -468, -270, -66]}, "second": {"300 K": [-469, -277, -114, -17], "600 K": [-564, -369, -180, -46], "900 K": [255, -394, -227, -88]}, "third": {"300 K": [-528, -333, -149, -5], "600 K": [-590, -395, -198, -34], "900 K": [-349, -394, -234, -83]}}, "conductivity_over_relaxation_time_1e18_per_ohm_m_s": {"300 K": [0.065, 0.65, 6.3, 49], "600 K": [0.06, 0.6, 5.9, 48], "900 K": [0.1, 0.56, 5.5, 46]}, "conductivity_over_relaxation_time_by_axis_1e18_per_ohm_m_s": {"best conducting": {"300 K": [0.12, 1.3, 13, 130], "600 K": [0.13, 1.3, 14, 120], "900 K": [0.2, 1.3, 13, 120]}, "second": {"300 K": [0.054, 0.51, 3.7, 12], "600 K": [0.032, 0.31, 2.7, 12], "900 K": [0.078, 0.24, 2.1, 13]}, "third": {"300 K": [0.018, 0.18, 1.8, 6.4], "600 K": [0.015, 0.15, 1.4, 6.6], "900 K": [0.028, 0.12, 1.1, 7.0]}}, "undoped_seebeck_coefficient_microvolt_per_K": {"600 K": -154, "900 K": -102}, "undoped_seebeck_coefficient_with_scattering_by_density_of_states_microvolt_per_K": {"600 K": -484, "900 K": -336}, "undoped_seebeck_coefficient_by_axis_microvolt_per_K": {"best conducting": {"600 K": -882, "900 K": -615}, "second": {"600 K": 643, "900 K": 514}, "third": {"600 K": -332, "900 K": -208}}, "undoped_conductivity_over_relaxation_time_1e18_per_ohm_m_s": {"600 K": 0.0024, "900 K": 0.08}, "undoped_conductivity_over_relaxation_time_by_axis_1e18_per_ohm_m_s": {"best conducting": {"600 K": 0.0034, "900 K": 0.12}, "second": {"600 K": 0.0032, "900 K": 0.1}, "third": {"600 K": 0.00073, "900 K": 0.021}}, "undoped_carriers_of_each_sign_per_cm3": {"600 K": 2.4e+16, "900 K": 8.6e+17}, "fermi_level_above_the_conduction_band_bottom_eV": {"300 K": [-0.08, -0.02, 0.06, 0.27], "600 K": [-0.23, -0.11, 0.02, 0.27], "900 K": [-0.37, -0.22, -0.03, 0.27]}, "conductivity_mass_in_electron_masses": {"300 K": [0.43, 0.43, 0.45, 0.57], "600 K": [0.47, 0.47, 0.48, 0.59], "900 K": [0.51, 0.51, 0.51, 0.62]}, "seebeck_mass_in_electron_masses": {"300 K": [1.3, 1.3, 1.5, 0.72], "600 K": [1.3, 1.3, 1.3, 0.76], "900 K": [1.2, 1.2, 1.2, 0.79]}, "highest_power_factor_over_relaxation_time_1e10_W_per_m_K2_s": {"300 K": 17, "600 K": 34, "900 K": 45}, "doping_at_that_power_factor_per_cm3": {"300 K": 2e+20, "600 K": 2e+20, "900 K": 3e+20}, "seebeck_coefficient_at_that_power_factor_microvolt_per_K": {"300 K": -130, "600 K": -167, "900 K": -177}, "gap_of_these_bands_eV": 0.91}, "structure": {"cell": {"a": 15.57, "b": 3.944, "c": 7.37, "beta": 108.85}, "sites": [["Ba", "4i", 0.1223, 0, 0.5443], ["Mg", "2a", 0, 0, 0], ["Ga", "4i", 0.3335, 0, 0.0152], ["P", "4i", 0.214, 0, 0.1839], ["P", "4i", 0.4794, 0, 0.2307]], "relaxed_in": "r²SCAN", "starting_structure": "a calculated one from the Alexandria database"}, "ground_state": {"method": "r²SCAN", "program": "our DFT code", "energy_above_hull_meV_per_atom": 72, "magnetic_order": "none"}, "repeats": [{"of": "Boltzmann transport at a constant relaxation time", "report": ["VASP repeated HSE06, without spin–orbit coupling and on a coarser k-mesh, at 42 of the fit's k-points, chiefly those near the carriers' band edges. Its levels near the edges there differ from our DFT code's by up to 8 meV, and the fit was made again with those differences added. What the finer mesh and the coupling do to the bands is still our DFT code's, and is unchecked. The interpolation, the sums and what is assumed of the scattering are the same for both codes.", "The bands then have a gap of 0.91 eV.", "At the same dopings, the Seebeck coefficients in μV/K are −530, −337, −164 and −22 at 300 K; −621, −424, −230 and −45 at 600 K; −362, −452, −262 and −68 at 900 K.", "Undoped, the coefficient is −154 at 600 K; −101 at 900 K.", "The doped conductivities over the relaxation time, in 10¹⁸/(Ω m s), are 0.065, 0.65, 6.3 and 49 at 300 K; 0.06, 0.6, 5.9 and 48 at 600 K; 0.1, 0.56, 5.5 and 46 at 900 K."], "run_times": {"this_calculation": ["Our DFT code, HSE06 single point with band energies, 7 runs (9 atoms, 15 k-points, bands at 6 k-points): 9 to 16 s each on 16 vCPUs (Intel Xeon), summing to 81 s.", "BoltzTraP2, band interpolation and Boltzmann transport (9 atoms, 8 bands, 527 irreducible k-points): 5 s on 4 vCPUs (AMD EPYC).", "BoltzTraP2, band interpolation and search for valleys (9 atoms, 8 bands, 527 irreducible k-points): 4 s on 4 vCPUs (AMD EPYC)."]}}], "notes_on_the_results": {"notes": ["The bands are r²SCAN's, corrected by a fit to HSE06's own levels at 46 k-points. Near the edges the fit misses a point that is left out of it by about 4 meV, on average.", "The bands have a gap of 0.91 eV, against a gap of 0.54 eV in r²SCAN with spin–orbit coupling. HSE06 was made self-consistent on a thin k-mesh, which can widen a narrow gap by about 0.05 eV.", "Within 0.3 eV of their bottom, the conduction bands have minima at the zone-boundary point k = (0, 0, 0.5) (one valley), at the zone-boundary point k = (1, 0, 0) (one valley, 0.02 eV higher) and at the zone-boundary point k = (1, 0, −0.5) (one valley, 0.06 eV higher). Here k is in the reciprocal axes of the conventional cell. Valleys with a barrier of under 15 meV between them count as one.", "The undoped crystal's own electrons and holes change the coefficient by 10 μV/K or more up to 10¹⁸ per cm³ at 900 K, and the second set's often at heavier doping and lower temperature too. Those values hang on the gap, and on giving electrons and holes the same relaxation time.", "The undoped values hang on the gap, and the coefficient above all on the assumption that electrons and holes have the same relaxation time. At 600 K they hold only for a perfect crystal, since a real one's defects can outnumber so few carriers. At 300 K the gap is too wide for the sums to give them.", "The values without an axis are for grains of all orientations side by side. In so low a symmetry the axes are the conductivity's principal ones, which are found anew at each doping and temperature. It can conduct under 5% as well along the third as it does at best, so the coefficient there is of little use, and a few carriers of the other sign can set it.", "The remaining notes are on the crystal's structure and ground state.", "At its size, the gap in r²SCAN is typically 20 to 40% too narrow, by our tests, and can be under half the real one."]}, "run_times": {"this_property": ["Our DFT code, r²SCAN+SOC single point with band energies, 7 runs (9 atoms, 96 k-points): from 9 s (bands at 12 k-points) to 41 s (bands at 128 k-points) on 16 vCPUs (Intel Xeon), summing to 3.2 min.", "Our DFT code, HSE06+SOC single point with band energies, 2 runs (9 atoms, 30 k-points, light settings): 85 s (bands at 15 k-points) and 7.1 min (bands at 19 k-points) on 16 vCPUs (Intel Xeon).", "BoltzTraP2, band interpolation and Boltzmann transport (9 atoms, 8 bands, 527 irreducible k-points): 5 s on 4 vCPUs (AMD EPYC).", "BoltzTraP2, band interpolation and search for valleys (9 atoms, 8 bands, 527 irreducible k-points): 4 s on 4 vCPUs (AMD EPYC)."]}}